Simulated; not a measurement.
{"formula": "Sc7Cl12", "space_group": "R3", "property": "refractive index and optical absorption", "method": {"name": "r²SCAN by independent particles, moved to HSE06's gap, without excitons, local fields, phonons or spin–orbit coupling", "program": "dft", "known_error": "We have no test on magnets, and in our tests on 54 other crystals with direct gaps over 1.2 eV, it missed the refractive index measured below the gap by 3% on average."}, "notes": ["The onsets share the error of HSE06's gap. We have no test on such magnets, and in our tests on 44 magnetic insulators of 3d metals HSE06 missed the measured gap by 0.7 eV on average.", "The remaining notes are on the crystal's structure and ground state.", "r²SCAN can choose the wrong magnetic order, or give one to a crystal that really has none."], "caution": "Some of these results are doubtful; see the notes after them.", "values": {"refractive_index_at_long_wavelengths": 2.5, "electronic_permittivity": 6.25, "refractive_index_at_589_nm": 2.66, "refractive_index_at_589_nm_by_polarisation": {"across c": 2.88, "along c": 2.39}, "birefringence_at_long_wavelengths": 0.243, "birefringence_at_589_nm": 0.483, "abbe_number": null, "onset_of_direct_absorption_at_1_per_μm_eV": 1.39, "onset_above_band_gap_eV": 0.03, "onset_of_direct_absorption_at_10_per_μm_eV": 1.73, "direct_absorption_at_589_nm_per_μm": 17, "efficiency_of_an_ideal_solar_cell_0.5_μm_thick_by_direct_absorption_percent": 31.0}, "structure": {"cell": {"a": 13.04, "c": 8.891}, "sites": [["Sc", "3a", 0, 0, 0], ["Sc", "9b", 0.0429, 0.8837, 0.3288], ["Sc", "9b", 0.1636, 0.0444, 0.6254], ["Cl", "9b", 0.0234, 0.439, 0.139], ["Cl", "9b", 0.0482, 0.875, 0.8163], ["Cl", "9b", 0.1032, 0.7466, 0.1521], ["Cl", "9b", 0.1861, 0.0519, 0.1449]], "relaxed_in": "r²SCAN", "starting_structure": "a calculated one from the Materials Project"}, "ground_state": {"method": "r²SCAN", "program": "dft", "energy_above_hull_meV_per_atom": 22, "magnetic_order": "antiferromagnetic"}, "notes_on_the_results": {"notes": ["Every transition is moved up by 0.74 eV, which makes the least direct gap 1.39 eV, as in HSE06. The band gap in HSE06 is 1.36 eV, and without phonons nothing is absorbed between the two.", "The transition across r²SCAN's least direct gap is weak: its Kane energy 2|p|²/m is 0.01 eV, as a mean over polarisations (0.00 across c and 0.03 along c). No transition at that point up to 3.0 eV higher has a mean Kane energy of 1 eV.", "The polarisations' onsets lie close together: their spread, from where one reaches 1 per μm to where all do, is 0.06 eV.", "Up to 8 eV, the mean ε₂, smoothed, has 5 peaks, of which the lowest in energy and the most prominent are 6.4 at 1.9 eV, 5.8 at 2.2 eV, 6.4 at 2.7 eV and 5.4 at 3.7 eV.", "Light of 589 nm lies above the direct gap, so the index there is the real part of a complex one, which we haven't tested and which can change fast with the wavelength. The mean index rises by 0.0214 from 656 to 486 nm, for an Abbe number of 78.0, which doesn't count, since the crystal absorbs at or near those wavelengths.", "Sunlight (AM1.5G) offers 34.4 mA/cm² above the band gap of 1.36 eV, of which a film 500 nm thick on a mirror, with no reflection at its front, absorbs 31.8. With only the radiative loss of a perfect absorber with that gap, a film's efficiency would be 31.0%. That is as uncertain as the absorption near the edge.", "The shift exceeds the gap that it corrects, so the strength of the absorption near the edge is uncertain. Where that absorption is strong, the index is uncertain too, even at long wavelengths. In a magnet one shift for all transitions is crude, and those within an ion's own shell, which colour many such crystals, are missing.", "The remaining notes are on the crystal's structure and ground state.", "The crystal's relaxation began in space group R-3 with 19 atoms in the primitive cell, and didn't keep that symmetry.", "Without a U, the gap in r²SCAN of a compound with moments on an open d shell can be several times too narrow."]}, "run_times": {"this_property": ["HSE06 single point (38 atoms, 2×2×2 k-mesh, spin-polarised): 27 s on 32 vCPUs (AMD EPYC).", "r²SCAN single point with independent-particle optics, 2 runs (38 atoms, 54 k-points, spin-polarised): 2.0 min (1 k-point for the optics, 125 empty bands) and 2.0 h (231 empty bands) on 16 vCPUs (AMD EPYC).", "Together these used 33 vCPU-hours."]}}